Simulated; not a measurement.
{"formula": "CaPtO3", "space_group": "Cmcm", "property": "the elastic constants, and the bulk, shear and Young's moduli", "method": {"name": "small strains, starting from the crystal as relaxed in LAK", "program": "VASP 6.6.1", "run_in": "LAK", "as_run": ["VASP strained the relaxed crystal, in LAK."], "in_general": "The cell is strained slightly along each independent direction, its atoms are relaxed, and the elastic constants are read from the stresses, in the ground state's own method and magnetic order. The moduli are Hill's means for a dense polycrystal at 0 K. They say how a perfect crystal gives at first, and nothing of when it yields or breaks. Our DFT code, VASP or ABINIT gives the forces and stresses, and our own scripts fit the constants to them. Outside our DFT code they also relax the atoms, and they correct VASP's stress for its cutoff."}, "notes": ["VASP strained the relaxed crystal, in LAK."], "values": {"bulk_modulus_in_GPa": 161, "shear_modulus_in_GPa": 79, "Young's_modulus_in_GPa": 203}, "structure": {"cell": {"a": 3.167, "b": 10.008, "c": 7.409}, "sites": [["Ca", "4c", 0, 0.2507, 0.25], ["Pt", "4a", 0, 0, 0], ["O", "4c", 0, 0.9162, 0.25], ["O", "8f", 0, 0.3716, 0.5474]], "relaxed_in": "LAK", "starting_structure": "a measured one from the Crystallography Open Database"}, "notes_on_the_results": {"notes": ["Elastic constants in GPa (atoms relaxed under strains of about 1%, x along a and y in the plane of a and b): C₁₁ = 354, C₁₂ = 95.6, C₁₃ = 63.8, C₂₂ = 227, C₂₃ = 120, C₃₃ = 323, C₄₄ = 71.9, C₅₅ = 49.8, C₆₆ = 87.6.", "A polycrystal, by Hill's mean: bulk modulus 161 GPa, shear modulus 78.8 GPa, Young's modulus 203 GPa, Poisson's ratio 0.29."]}, "run_times": {"this_calculation": ["The learned potential PET-OMat, finite-difference Hessian to precondition DFT's relaxation, 7 runs (10 atoms): 8 to 15 s each on 4 vCPUs (AMD EPYC), summing to 76 s.", "VASP, LAK relaxation in a fixed cell for the elastic constants, 7 runs (10 atoms, 162 k-points): from 1.9 min (2 steps) to 4.0 min (3 steps) on 16 vCPUs (AMD EPYC), summing to 21 min.", "Together these used 5.6 vCPU-hours."]}}